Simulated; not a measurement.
{"formula": "NdNiGa", "space_group": "Pnma", "property": "plasma frequency and Fermi velocity", "method": {"name": "r²SCAN", "program": "Our DFT code and BoltzTraP2 26.3.1", "known_error": "In our tests on 28 metals, its plasma frequencies missed the measured ones by 13% in the median and were mostly too high, most of all in the magnets Fe and FeSn, at 1.7 and 2.6 times the measured."}, "notes": ["BoltzTraP2 interpolated the bands from 1050 irreducible k-points. The sums over the Fermi surface are at 300 K, without spin–orbit coupling. The plasma frequency is Drude's, unscreened. All electrons are taken to have one mean free path λ, which isn't calculated. Correlations that make electrons heavier are left out.", "The remaining notes are on the crystal's structure and ground state.", "Nd is calculated as trivalent, with its 4f electrons held in the core, so their moment and levels are left out. Its PAW file is pslibrary's, regenerated with an added f projector that was set by agreement with VASP."], "values": {"plasma_frequency_eV": 2.72, "rms_fermi_velocity_1e5_m_per_s": 2.96, "resistivity_times_mean_free_path_1e-16_ohm_m2": 21.3, "lowest_plasma_frequency_eV": 2.66, "highest_plasma_frequency_eV": 2.79, "resistivity_times_mean_free_path_along_best_axis_1e-16_ohm_m2": 20.4, "resistivity_times_mean_free_path_along_worst_axis_1e-16_ohm_m2": 22.7}, "structure": {"cell": {"a": 7.366, "b": 4.533, "c": 6.792}, "sites": [["Nd", "4c", 0.0317, 0.25, 0.183], ["Ni", "4c", 0.351, 0.25, 0.9249], ["Ga", "4c", 0.185, 0.25, 0.6092]], "relaxed_in": "r²SCAN", "starting_structure": "a calculated one from the Materials Project"}, "ground_state": {"method": "r²SCAN", "program": "our DFT code", "energy_above_hull_meV_per_atom": 0, "magnetic_order_without_4f_moments": "none"}, "notes_on_the_results": {"notes": ["The plasma frequency is 2.79 eV along b, 2.70 along a and 2.66 along c, with a root mean square of 2.72. On their own k-mesh, these sums have 0.61 states per eV and atom at the Fermi level.", "The resistivity times λ is 20.4 × 10⁻¹⁶ Ω m² along a, 21.1 along b and 22.7 along c, with a harmonic mean of 21.3."]}, "run_times": {"this_property": ["Our DFT code, r²SCAN single point with band energies, 7 runs (12 atoms, 192 k-points): from 13 s (bands at 168 k-points) to 40 s (bands at 1,050 k-points) on 16 vCPUs (AMD EPYC), summing to 2.4 min.", "BoltzTraP2, band interpolation and Boltzmann transport, 4 runs (12 atoms, 8 bands): from 3 s (69 irreducible k-points) to 8 s (1,050 irreducible k-points) on 4 vCPUs (AMD EPYC), summing to 18 s.", "Together these used 39 vCPU-minutes."]}}